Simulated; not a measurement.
{"what": "Modifying a surface, as before an etch: added Br, on bare ZrN(100)", "coverage": "6 Br atoms in the cell, which is 7.2 per nm², or 3/4 for each (1×1) cell of the unreconstructed face", "series": "The coverage changes, through 1, 2, 4, 6, 8 and 12 in the cell.", "method": "Plane-wave PAW DFT in our DFT code, with a smooth cutoff centred on 570 eV, a shifted 4×4 mesh, a dipole correction, and Gaussian smearing of 0.2 eV, extrapolated to zero. Slabs and gases were relaxed in r²SCAN+rVV10. RPBE and rev-vdW-DF2 are single points on the r²SCAN+rVV10 structures and lattice, and of those only rev-vdW-DF2 has dispersion. The cell keeps the untreated lattice, so a modified layer can be strained. Energies have no zero-point, thermal or spin–orbit terms, and none is a barrier. Each slab's energy had a search for lower electronic states, spin-polarised ones included. Each gas is the lowest of a few shapes, in each functional's own lowest spin, which needn't be the measured ground state.", "starting_surface": "Zr₃₂N₃₂, over 83.8 Å². The slab was cut from the bulk crystal, with 4 atomic layers. The lowest 2 are held at the bulk's places.", "search": "Basin hopping with short anneals, on the learned potentials PET-MAD-XS and PET-MAD-S (1.6), which have no spin, tried 6,395 structures, with the added atoms on the surface, in its bonds and beneath it. The lowest structures with other added elements were also tried here, first on a learned potential. The surface's own atoms could move, but none was added or lost. A structure didn't count if a molecule had come off, if two like added atoms had bonded, if one lay among the held atoms, or if it stood over 6 Å above the starting top. DFT calculated 16 of them and relaxed 9, with PET-MAD-S choosing the optimiser's steps. DFT ranked them without spin, apart from the few that had a search for lower states, and then tried 3 of the others again with spin. The lowest in this cell needn't be the real surface's form, nor one that it can reach.", "known_errors": "This surface's values haven't been checked against measurements. On elemental metals, r²SCAN+rVV10 overbound 14 measured adatoms by a mean 12% of their bonds (0.41 eV), and RPBE erred by 5%. Against nine measured enthalpies of reactions among main-group gases, the bare electronic energies were off by a mean 2% (0.16 eV) in r²SCAN+rVV10, 8% in RPBE, 5% in rev-vdW-DF2 and 2% in HSE06. Against four of tungsten's fluorides, which also lack spin–orbit coupling, r²SCAN+rVV10 overbound by a mean 7% (0.9 eV). Removal energies haven't been checked against measurements, and aren't etch rates. They can jump by several eV between coverages, with how well the hole heals. Of about 1,600 whose remaining atoms another calculation also reached, a fifth were over 10% lower with the rest in its lowest known form. RPBE's removal energies can be far below the others'. In one test each on Si, TiN and HfO₂, relaxing the slabs in RPBE at its own volume raised them by 1, 5 and 19% (up to 0.65 eV), which closed under a fifth of that difference. A second search, twice as hard and from another seed, ended over 0.05 eV a cell above or below the first in 3 of 78 plain overlayers, and in 33 of 76 rebuilt layers. Those 33 differed by a median 3% of the mean reaction energy (0.04 eV), and four by over 10%. On the same structures and one k-point, VASP differed from our DFT code by a mean 0.7% in both 173 reaction energies (0.01 eV) and 100 removal energies (0.03 eV).", "lowest_structure_in_r²SCAN+rVV10": "The added atoms lie on the surface, and break none of its back bonds.", "reaction_energies_eV (negative is downhill)": [{"reaction": "1/2 Br₂(g) → Br(surface)", "mean_from_the_starting_surface": {"r²SCAN+rVV10": -2.72, "RPBE": -1.89, "rev-vdW-DF2": -2.37}, "methods_on_its_sign": "they agree", "mean_from_4_to_6_in_the_cell": {"r²SCAN+rVV10": -2.24, "RPBE": -1.16, "rev-vdW-DF2": -1.92}}, {"reaction": "Br(g) → Br(surface)", "mean_from_the_starting_surface": {"r²SCAN+rVV10": -3.89, "RPBE": -3.01, "rev-vdW-DF2": -3.61}, "methods_on_its_sign": "they agree"}, {"reaction": "HBr(g) → Br(surface) + 1/2 H₂(g)", "mean_from_the_starting_surface": {"r²SCAN+rVV10": -2.2, "RPBE": -1.42, "rev-vdW-DF2": -1.93}, "methods_on_its_sign": "they agree"}], "taking_off_an_atom": {"about": "The energy to take one atom of the surface into the gas, alone or with ligands from within 5 Å. PET-MAD-S ranked up to 12 unlike atoms that have enough within that reach, mostly with only their own and the nearest others, and DFT relaxed what the easiest of those left behind. That had no further search, so each value is an upper bound on its reaction's energy in this cell. A lone atom was taken from a modified site. Bonds and moves are net changes, since a like atom can drop into the hole. Only these products were tried.", "from_this_surface": [{"leaves_as": "ZrBr(g)", "its_unpaired_electrons_in_r²SCAN+rVV10": 3, "energy_eV": {"r²SCAN+rVV10": 7.68, "RPBE": 5.91, "rev-vdW-DF2": 8.08}, "methods_on_the_sign": "they agree", "bonds_cut": {"Zr–N": 5, "Zr–Br": 1}, "net_bonds_gained_by_the_rest": {"Zr–Br": 1, "Zr–N": -1}, "its_ligands": "It had 1 of its 1 ligand already.", "atoms_tried": 3, "largest_move_of_the_rest_Å": 2.13}, {"leaves_as": "ZrBr₄(g)", "its_unpaired_electrons_in_r²SCAN+rVV10": 0, "energy_eV": {"r²SCAN+rVV10": 5.03, "RPBE": 1.65, "rev-vdW-DF2": 4.61}, "methods_on_the_sign": "they agree", "bonds_cut": {"Zr–N": 5, "Zr–Br": 5}, "net_bonds_gained_by_the_rest": {"Zr–Br": -1}, "its_ligands": "It had 2 of its 4 ligands, and took 2 from other atoms.", "atoms_tried": 3, "largest_move_of_the_rest_Å": 1.32}], "from_the_starting_surface": [{"leaves_as": "Zr(g)", "its_unpaired_electrons_in_r²SCAN+rVV10": 4, "energy_eV": {"r²SCAN+rVV10": 8.88, "RPBE": 8.31, "rev-vdW-DF2": 9.48}, "methods_on_the_sign": "they agree", "bonds_cut": {"Zr–N": 5}, "atoms_tried": 1, "largest_move_of_the_rest_Å": 0.18}]}, "the_modified_layer": {"about": "All in r²SCAN+rVV10, as means over each group. For the surface's own atoms, two numbers are the values before and after the modification. Bonds are judged by distance. A back bond joins two of the starting surface's atoms, other than H and terminal groups, and counts as broken once it's 25% longer or another atom has gone into it. ICOHP (more negative for a stronger covalent bond, and not a bond energy) and the bond order ICOBI come from our DFT code's own, still provisional projection, and compare only between bonds of the same elements. Bader's charges are left out where their basins are in doubt. Löwdin's depend on the projection, and show only trends.", "added_atoms": [{"atoms": "4 Br, bonded to 2 Zr", "height_over_those_Å": 2.28, "Bader_charge_e": -0.61, "Löwdin_charge_e": -0.23, "Br–Zr": {"length_Å": 2.81, "range_Å": [2.68, 2.94], "ICOHP_eV": -2.68, "ICOBI": 0.51}}, {"atoms": "2 Br, bonded to 1 Zr", "height_over_those_Å": 2.53, "Bader_charge_e": -0.57, "Löwdin_charge_e": -0.24, "Br–Zr": {"length_Å": 2.53, "ICOHP_eV": -4.84, "ICOBI": 0.94}}], "lowest_and_highest_added_atom_over_the_starting_top_Å": [2.4, 2.59], "mean_distance_to_the_nearest_like_added_atom_Å": {"Br": 3.47}, "the_surface's_atoms": [{"atoms": "6 Zr, bonded to 1 Br of the added atoms", "rise_Å": 0.19, "Bader_charge_e": [1.99, 2.2], "change_of_Löwdin_charge_e": 0.13, "back_bonds_an_atom": {"before": 5.0, "kept": 5.0}, "kept_back_bonds": {"to": "N", "length_Å": [2.268, 2.296], "ICOHP_eV": [-3.68, -3.4], "ICOBI": [0.581, 0.518]}}, {"atoms": "2 Zr, bonded to 2 Br of the added atoms", "rise_Å": 0.35, "Bader_charge_e": [2.0, 2.2], "change_of_Löwdin_charge_e": 0.18, "back_bonds_an_atom": {"before": 5.0, "kept": 5.0}, "kept_back_bonds": {"to": "N", "length_Å": [2.267, 2.343], "ICOHP_eV": [-3.69, -3.08], "ICOBI": [0.582, 0.486]}}], "broken_back_bonds_in_the_cell": 0}, "levels_eV": {"work_function_before_and_after": {"r²SCAN+rVV10": [2.29, 5.47], "RPBE": [2.13, 5.26], "rev-vdW-DF2": [2.72, 5.56]}, "its_change": {"r²SCAN+rVV10": 3.19, "RPBE": 3.13, "rev-vdW-DF2": 2.84}}, "other_structures": {"others_that_r²SCAN+rVV10_relaxed_to_within_0.01_to_0.2_eV_a_cell": 4, "some_with_other_sites_or_bonds (which needn't be the next lowest)": [{"r²SCAN+rVV10_energy_above_this_one_eV_a_cell": 0.01, "added_atoms": "4 Br bonded to 1 Zr; 2 Br bonded to 2 Zr. Broken bonds of the surface's own: 0."}]}, "structure": {"about": "Relaxed in r²SCAN+rVV10, in Cartesian Å, and without its 32 deepest atoms.", "cell": [[9.154, 0.0, 0.0], [0.0, 9.154, 0.0], [0.0, 0.0, 26.0]], "added": ["Br 2.18 6.98 11.51", "Br 4.69 4.47 11.51", "Br 8.18 3.74 11.32", "Br 5.42 0.98 11.32", "Br 1.45 1.31 11.32", "Br 7.85 7.70 11.32"], "others": ["Zr 6.86 2.30 9.12", "Zr 0.01 9.15 9.12", "Zr 2.29 6.86 8.98", "Zr 4.57 4.58 8.98", "Zr 2.27 2.27 8.96", "Zr 6.89 6.88 8.96", "Zr 9.13 4.56 8.96", "Zr 4.60 0.02 8.96", "N 2.25 4.54 8.81", "N 4.62 6.91 8.81", "N 2.34 9.10 8.73", "N 4.53 2.34 8.73", "N 6.81 4.63 8.73", "N 0.05 6.81 8.73", "N 6.91 0.04 8.72", "N 9.11 2.24 8.72", "N 0.01 9.14 6.72", "N 6.85 2.30 6.72", "N 9.14 4.56 6.69", "N 2.28 2.28 6.69", "N 6.88 6.88 6.69", "N 4.59 0.01 6.69", "N 2.30 6.86 6.65", "N 4.57 4.59 6.65", "Zr 6.89 0.02 6.58", "Zr 9.13 2.27 6.58", "Zr 6.86 4.57 6.56", "Zr 0.01 6.87 6.56", "Zr 2.28 9.14 6.56", "Zr 4.58 2.30 6.56", "Zr 2.28 4.57 6.56", "Zr 4.59 6.87 6.56"]}, "run_times": ["r²SCAN+rVV10 relaxation of the starting surface in our DFT code, with other functionals' single points (64 atoms): 1,320 s on 16 vCPUs (AMD EPYC).", "r²SCAN+rVV10 relaxations of a gas in our DFT code, with other functionals' single points, 7 runs (1 to 5 atoms): 29 to 4,363 s each on 8 vCPUs (AMD EPYC, AMD EPYC 9755, Intel Xeon).", "relaxations with the treatment undone, on the learned potential PET-MAD-S (1.6): 14 s on 32 vCPUs (Intel Xeon).", "r²SCAN+rVV10 relaxations of the surfaces that products leave behind, in our DFT code, with other functionals' single points, 3 runs (63 to 68 atoms): 654 to 2,820 s each on 32 vCPUs (AMD EPYC 9755, Intel Xeon).", "basin hopping on the learned potentials PET-MAD-XS and PET-MAD-S (1.6), 2 runs (70 atoms): 725 to 946 s each on 16 vCPUs (AMD EPYC).", "r²SCAN+rVV10 relaxations of a coverage's candidates in our DFT code, with other functionals' single points, 2 runs (70 atoms): 860 to 3,388 s each on 32 vCPUs (AMD EPYC, Intel Xeon).", "relaxations with a learned potential, and not DFT (70 atoms): 2 s on one shared H100."]}